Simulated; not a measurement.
{"formula": "KTlSiSe3", "space_group": "C2/m", "property": "effective masses", "method": {"name": "r²SCAN+rVV10 without spin–orbit coupling or phonons, as the bare bands' conductivity masses, averaged over each edge's carriers at 300 K", "program": "The DFT code and BoltzTraP2 26.3.1", "known_error": "In our tests against HSE06 with spin–orbit coupling, r²SCAN's mean masses were 8% off for the electrons of 12 semiconductors and 13% off for the holes of nine, which were mostly too light."}, "notes": ["A carrier's mass is the harmonic mean over directions.", "The distance to the next band is the least at one k-point, among the states within 0.1 eV of the edge.", "Spin–orbit coupling on its heavy atoms can change the masses markedly.", "Coordinates of k are in the reciprocal axes of the conventional cell.", "The remaining notes are on the crystal's structure and ground state.", "The gap in r²SCAN+rVV10 is typically 20 to 30% too narrow, by our tests."], "structure": {"cell": {"a": 12.955, "b": 6.852, "c": 9.468, "beta": 122.67}, "sites": [["K", "4i", 0.201, 0, 0.8254], ["Tl", "4i", 0.3944, 0, 0.6051], ["Si", "4i", 0.1137, 0, 0.1837], ["Se", "4g", 0, 0.2524, 0], ["Se", "4i", 0.1038, 0, 0.4112], ["Se", "4i", 0.3036, 0, 0.2334]], "relaxed_in": "r²SCAN+rVV10", "starting_structure": "a calculated one, made by putting other elements into a structure from the Materials Project or the Crystallography Open Database and relaxing it with the learned potential PET-OMat"}, "values": {"electron_mass_mₑ": 0.95, "electron_masses_by_direction_mₑ": {"along b": 0.57, "at 6° from [10−1]": 1.0, "at 15° from [101]": 2.4}, "electron_density_of_states_mass_mₑ": 1.6, "effective_density_of_conduction_states_at_300_K_per_cm3": 5e+19, "conduction_bottom_at": "near k = (0.04, 0, −0.34)", "distance_to_the_next_conduction_band_eV": 0.92, "hole_mass_mₑ": 1.1, "hole_masses_by_direction_mₑ": {"along b": 0.52, "along a": 2.1, "normal to the ab plane": 3.5}, "hole_density_of_states_mass_mₑ": 2.9, "effective_density_of_valence_states_at_300_K_per_cm3": 1.2e+20, "valence_top_at": "near k = (0.48, 0.47, −0.07)", "distance_to_the_next_valence_band_eV": 0.12}, "ground_state": {"method": "r²SCAN+rVV10", "program": "dft", "energy_above_hull_meV_per_atom": 0, "magnetic_order": "none"}, "run_times": {"this_property": ["r²SCAN+rVV10 single point with band energies, 3 runs (12 atoms, 30 k-points): from 9 s (bands at 55 k-points) to 20 s (bands at 266 k-points) on 16 vCPUs (AMD EPYC), summing to 47 s.", "r²SCAN+rVV10 single point with band energies, 2 runs (12 atoms, 30 k-points): 10 s (bands at 2 k-points) and 67 s (bands at 296 k-points) on 4 vCPUs (Intel Xeon 6975P-C).", "r²SCAN+rVV10 single point with band energies (12 atoms, 30 k-points, bands at 320 k-points): 3 s on one H100 GPU.", "BoltzTraP2, band interpolation and Boltzmann transport (12 atoms, 4 bands, 577 irreducible k-points): 7 s on 4 vCPUs (AMD EPYC).", "Together these used 18 vCPU-minutes and 3 s of an H100."]}}